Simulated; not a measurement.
{"formula": "Cu8As", "space_group": "I4/mmm", "property": "optical response and colour of a metal", "method": {"name": "r²SCAN", "program": "dft", "known_error": "In our tests on 21 metals, its reflectance near 633 nm missed the measured one by 4 percentage points in the median, but by 19 to 28 in copper, TiN and AuAl₂, and in an earlier test by 38 in VN."}, "notes": ["The spectrum is that of independent particles, without local fields or spin–orbit coupling. The free electrons' damping isn't calculated, but taken as 0.1 eV. The transitions between bands are smeared by 0.1 eV, and their lifetimes, which would smooth peaks and dips, are left out.", "A reflectance is a flat surface's at normal incidence, and the colour is that of its mirror reflection in daylight. They and ε are means over polarisations. The film is free-standing and has that mean ε, and the sunlight is AM1.5G. The sphere is far smaller than the wavelength, and a value for a range is a mean over photon energy.", "r²SCAN puts the filled d bands of Cu too high, so any transitions from them begin too low, in a true metal by some tenths of an eV.", "The lowest plasmon is taken as the first energy at which ε₁ rises through zero with an ε₂ under 2, or under 5 if that zero is sharp. The strongest peak of energy loss can lie far higher. Over 8 eV ε₁ often grazes zero, so the plasmon can be many eV wide, and another zero could have counted. Its energy hasn't been tested against measurement."], "values": {"unscreened_plasma_energy_of_free_electrons_eV": 6.27, "least_unscreened_plasma_energy_over_polarisations_eV": 6.12, "polarisation_of_plasmon_and_onset": "none, as they are those of the mean ε", "lowest_plasmon_eV": 13.61, "interband_onset_eV": null, "reflectance_percent": {"450 nm": 58, "550 nm": 59, "633 nm": 70, "650 nm": 73}, "permittivity_at_633_nm": {"ε1": -11, "ε2": 11}, "interband_ε2": {"0.5 eV": 74, "0.75 eV": 85, "1 eV": 54, "1.25 eV": 30, "1.5 eV": 18, "2 eV": 11, "3 eV": 9.4, "5 eV": 6.9}, "plasmonic_quality_−ε1/ε2_at_633_nm": 1.0, "colour_CIELAB": {"L*": 83, "a*": 5, "b*": 3, "C*": 5}, "sunlight_absorbed_by_an_opaque_piece_percent": 26, "daylight_through_a_10_nm_film_percent": 31, "width_of_hyperbolic_range_eV": 0.0, "absorption_of_a_small_sphere_in_water_um2_per_um3": {"400 to 700 nm": 20, "700 to 1350 nm": 2.5}, "mean_interband_ε2_from_800_to_2500_nm": 52}, "structure": {"cell": {"a": 7.694, "c": 3.646}, "sites": [["Cu", "8h", 0.3304, 0.3304, 0], ["Cu", "8i", 0.3368, 0, 0], ["As", "2a", 0, 0, 0]], "relaxed_in": "r²SCAN", "starting_structure": "a calculated one from the Alexandria database"}, "ground_state": {"method": "r²SCAN", "program": "dft", "energy_above_hull_meV_per_atom": 28, "magnetic_order": "none"}, "notes_on_the_results": {"notes": ["The free electrons' plasma energy is 6.27 eV (6.1 across c and 6.6 along c). With the transitions between bands, the lowest plasmon lies at 13.61 eV, where the mean ε₁ rises through zero and ε₂, with the free electrons' part, is 1.6.", "The mean ε₂ of the transitions between bands is already over 1 at 0.3 eV, the lowest energy that is looked at, so no onset is given. A clear window, in which it stays under 1 just above the plasmon, is looked for only where the plasmon lies under 5 eV.", "The absorption of a small sphere of it in water has no strong, clear peak between 0.5 and 5 eV, but rises to 67 μm² per μm³ by 5 eV. The sphere's plasmon needs ε₁ near −3.5 and a small ε₂."]}, "run_times": {"this_property": ["r²SCAN single point with independent-particle optics (9 atoms, 648 k-points, 121 bands, k·p interpolation between the k-points): 91 s on 4 vCPUs (AMD EPYC)."]}}